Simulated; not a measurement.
{"formula": "VFeIr6", "space_group": "P4/mmm", "property": "electric field gradients and quadrupole couplings", "method": {"name": "r²SCAN", "program": "dft", "known_error": "These runs use the DFT code's usual PAW data, as the ground state did."}, "notes": ["The gradients are for atoms at rest. Vzz is the tensor's principal value of largest size. A coupling is the size of eQVzz/h, for the isotope's tabulated quadrupole moment Q (Stone, IAEA, INDC(NDS)-0833, 2021). A site's number counts its element's sites in the structure's order.", "Spin–orbit coupling is left out, which can move the gradients at and beside Ir. In our tests it moved some heavy elements' by next to nothing, and Bi's in Bi₂Se₃ by over half.", "The gradients are those of the magnetic state, whose order, uneven filling of the orbitals or slight distortion can give a site a gradient or an asymmetry that the structure's symmetry forbids. Where it makes a site's atoms differ, the largest is given. An NQR line leaves out the hyperfine field of that order, which would split it.", "The remaining notes are on the crystal's structure and ground state.", "r²SCAN puts the magnetic metals Cr, Fe and Co too low in energy beside many of their compounds, so one that has been made can seem unstable, most of all where that element is among its competing phases.", "r²SCAN can give a metal moments that are too large, or that the real one lacks, and can choose the wrong order."], "caution": "Some of these results are doubtful; see the notes after them.", "values": {"sites": {"V": {"Vzz_1e21_V_per_m2": 0.09, "asymmetry": 0.99, "isotope": "51V", "quadrupole_coupling_size_MHz": 0.117, "highest_NQR_line_MHz": 0.022}, "Fe": {"Vzz_1e21_V_per_m2": -0.92, "asymmetry": 0.01}, "Ir1": {"Vzz_1e21_V_per_m2": -7.62, "asymmetry": 0.1, "Vzz_axis": "along c", "isotope": "191Ir", "quadrupole_coupling_size_MHz": 150, "highest_NQR_line_MHz": 75.3}, "Ir2": {"Vzz_1e21_V_per_m2": -3.62, "asymmetry": 0.2, "Vzz_axis": "along c", "isotope": "191Ir", "quadrupole_coupling_size_MHz": 71.5, "highest_NQR_line_MHz": 36.0}, "Ir3": {"Vzz_1e21_V_per_m2": -5.53, "asymmetry": 0.14, "Vzz_axis": "at right angles to c", "isotope": "191Ir", "quadrupole_coupling_size_MHz": 109, "highest_NQR_line_MHz": 54.7}}}, "structure": {"cell": {"a": 3.806, "c": 7.628}, "sites": [["V", "1a", 0, 0, 0], ["Fe", "1b", 0, 0, 0.5], ["Ir", "1c", 0.5, 0.5, 0], ["Ir", "1d", 0.5, 0.5, 0.5], ["Ir", "4i", 0, 0.5, 0.2463]], "relaxed_in": "r²SCAN", "starting_structure": "a calculated one from the Alexandria database"}, "ground_state": {"method": "r²SCAN", "program": "dft", "energy_above_hull_meV_per_atom": 10, "magnetic_order": "antiferromagnetic"}, "notes_on_the_results": {"notes": ["At Ir2, a coarser mesh of k-points changes the gradient by 6%.", "By Löwdin's projections in the DFT code, Ir1's d orbitals hold 7.88 electrons, and dxy + dx²−y² − (dxz + dyz)/2 − dz² is +0.04, with z along the axis of Vzz; Ir2's d orbitals hold 7.97 electrons, and dxy + dx²−y² − (dxz + dyz)/2 − dz² is +0.09, with z along the axis of Vzz; Ir3's d orbitals hold 7.92 electrons, and dxy + dx²−y² − (dxz + dyz)/2 − dz² is +0.06, with z along the axis of Vzz. These counts move charge from anions to cations, so they compare only between sites with like neighbours, and to about 0.03 electron. A positive imbalance makes Vzz more positive, but uneven p orbitals, which aren't counted, often outweigh it.", "The gradient at Ir1, Ir2 and Ir3 is less sure than the known error says.", "At V and Fe, a coarser mesh of k-points may change the gradient by up to a quarter, or by 0.04 × 10²¹ V/m² where it is small.", "Where the asymmetry is near 1, Vzz's sign and axis say little."]}, "run_times": {"this_property": ["r²SCAN single point with electric field gradients (16 atoms, 864 k-points, spin-polarised): 2.7 min on 16 vCPUs (Intel Xeon).", "r²SCAN single point with electric field gradients on a coarser k-mesh as a check (16 atoms, 400 k-points, spin-polarised): 2.0 min on 16 vCPUs (Intel Xeon).", "r²SCAN single point (16 atoms, 400 k-points, spin-polarised): 39 s on 16 vCPUs (AMD EPYC).", "Together these used 87 vCPU-minutes."]}}